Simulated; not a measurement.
{"formula": "CdZn4Te4S", "space_group": "Imm2", "property": "self-trapping of a carrier as a small polaron", "of": {"carrier": "electron"}, "method": {"name": "r²SCAN+rVV10 supercell at one k-point, searched from several distortions in PBEsol, with the carrier's self-interaction avoided by taking its energy from an orbital of the distorted, neutral cell and its forces from a run with a twentieth of it, and corrected for the cell's size", "program": "VASP 6.6.1, with our DFT code for the permittivities, and pydefect 0.10.1 for the correction", "known_error": "In 34 cases in oxides and halides, of which only three were free holes, it agreed with measurement on whether a carrier traps itself."}, "notes": ["A starting distortion around a single atom was calculated for Zn and Cd, and for no other element.", "Only a few of the crystal's bonds and sites were distorted, so a trap elsewhere isn't ruled out.", "The values leave out spin–orbit coupling.", "The remaining notes are on the crystal's structure and ground state.", "The gap in r²SCAN+rVV10 is typically 20 to 30% too narrow, by our tests.", "With spin–orbit coupling a gap in r²SCAN+rVV10 is usually too narrow, so it needn't be nearer the real one than the gap without."], "values": {"trapping_energy_eV": 0.0}, "structure": {"cell": {"a": 4.276, "b": 21.19, "c": 6.039}, "sites": [["Cd", "2a", 0, 0, 0], ["Zn", "4d", 0, 0.2031, 0.0543], ["Zn", "4d", 0, 0.4078, 0.0528], ["Te", "4d", 0, 0.1009, 0.3018], ["Te", "4d", 0, 0.3045, 0.3023], ["S", "2b", 0, 0.5, 0.2638]], "relaxed_in": "r²SCAN+rVV10", "starting_structure": "a calculated one, made by putting other elements into a structure from the Materials Project or the Crystallography Open Database and relaxing it with the learned potential PET-OMat"}, "ground_state": {"method": "r²SCAN+rVV10", "program": "our DFT code", "energy_above_hull_meV_per_atom": 28, "magnetic_order": "none"}, "notes_on_the_results": {"notes": ["The supercell has 50 atoms, and its images lie 10.5 Å apart. In that cell, at one mean-value k-point, away from Γ, VASP relaxed four starting distortions with PBEsol, in which none bound the electron, and then the likeliest of them with r²SCAN+rVV10. In r²SCAN+rVV10, at that k-point, the undistorted cell's lowest empty orbital is 35% on Te, 29% on Cd, 21% on Zn and 16% on S, counting only what lies within spheres about the atoms, which would miss much of it if it is s-like.", "No self-trapped electron was found. Held on a single Cd (one with 2 S and 2 Te neighbours), it costs 0.76 eV more than a free electron at the conduction-band bottom, and is on the verge of spreading out. So the trapping energy is given as 0. A large polaron, wider than the cell, isn't ruled out."]}, "run_times": {"this_property": ["Our DFT code, r²SCAN single point (10 atoms, 36 k-points): 5 s on 4 vCPUs (AMD EPYC 9R45).", "Our DFT code, r²SCAN single point (10 atoms, 200 k-points): 8 s on 16 vCPUs (Intel Xeon).", "Our DFT code, r²SCAN single point with band energies, 2 runs (10 atoms, 36 k-points): 15 s (bands at 4 k-points) and 32 s (bands at 60 k-points) on 4 vCPUs (Intel Xeon).", "Our DFT code, r²SCAN DFPT Γ-point phonons, permittivity and Born charges with their ground state (10 atoms, 64 k-points, 432-point k-mesh for the density and further k-points of its own for the field's response): 7 s on one H100 GPU.", "pydefect, finite-size charge corrections: 4 s on 4 vCPUs (AMD EPYC)."]}}